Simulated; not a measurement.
{"formula": "Ba3MgSb2O9", "space_group": "P6_3/mmc", "property": "phonon spectrum", "method": {"name": "harmonic phonons by finite displacements in r²SCAN", "program": "The DFT code for the forces and phonopy 4.13 for the interpolation, with our own scripts for the force constants and sums", "known_error": "In our tests of r²SCAN on insulators without moments, the highest optical frequency at Γ, without any longitudinal shift, was typically 1.3% from the measured one (91 crystals) and the entropy at 298 K 1.2% (62), with nine in ten within about 6 and 4%, but one soft polar mode was 30% too low."}, "notes": ["The force constants are from frozen waves at 4 distinct wavevectors, on a superlattice that is at least 11 Å across.", "The LO–TO splitting is from Born charges and ε∞ found by perturbation theory with r²SCAN.", "The sums over the modes are given whether or not the crystal survives to each temperature, and leave out anharmonicity and thermal expansion.", "An instability between the calculated wavevectors could be missed, as could a weak one to a uniform strain.", "The Debye temperature is that of a Debye spectrum with the same mean frequency, and can lie far from the usual one, which rests on the sound waves.", "The dispersion's lines are in the reciprocal axes of the conventional cell, and run from Γ up to the wave that doubles the primitive cell. A point with * is interpolated, which is least sure for the lowest branches, and can make a real mode imaginary. At ζ = 0 the longitudinal modes have their shift for that direction.", "The values leave out spin–orbit coupling.", "The remaining notes are on the crystal's structure and ground state.", "The gap in r²SCAN is typically 20 to 30% too narrow, by our tests."], "structure": {"cell": {"a": 5.859, "c": 14.459}, "sites": [["Ba", "2b", 0, 0, 0.25], ["Ba", "4f", "1/3", "2/3", 0.0891], ["Mg", "2a", 0, 0, 0], ["Sb", "4f", "1/3", "2/3", 0.6512], ["O", "6h", 0.5185, 0.037, 0.25], ["O", "12k", 0.1692, 0.3384, 0.5837]], "relaxed_in": "r²SCAN", "starting_structure": "a measured one from the Crystallography Open Database"}, "values": {"has_imaginary_modes": false, "highest_frequency_cm-1": 768, "optical_frequencies_at_gamma_cm-1": [56, 56, 57, 57, 58, 58, 78, 82, 92, 94, 98, 99, 102, 106, 106, 108, 108, 110, 110, 119, 119, 124, 124, 124, 124, 135, 142, 144, 172, 172, 190, 202, 202, 209, 209, 231, 234, 234, 235, 243, 278, 278, 282, 290, 290, 295, 300, 300, 308, 308, 312, 321, 321, 329, 329, 343, 375, 388, 388, 392, 392, 397, 421, 421, 423, 423, 431, 487, 487, 488, 488, 519, 585, 613, 613, 641, 641, 642, 642, 671, 671, 672, 672, 717, 753, 763, 768], "frequencies_at_zone_boundary_cm-1": {"A": [31, 31, 31, 31, 63, 63, 63, 63, 66, 66, 87, 87, 98, 98, 98, 98, 107, 107, 107, 107, 112, 112, 112, 112, 125, 125, 125, 125, 139, 139, 174, 174, 184, 184, 184, 184, 226, 226, 226, 226, 240, 240, 255, 255, 283, 283, 283, 283, 303, 303, 303, 303, 327, 327, 327, 327, 330, 330, 386, 386, 390, 390, 390, 390, 422, 422, 422, 422, 427, 427, 487, 487, 487, 487, 585, 585, 613, 613, 641, 641, 641, 641, 672, 672, 672, 672, 750, 750, 766, 766], "M": [65, 72, 76, 77, 78, 79, 79, 80, 87, 87, 89, 89, 96, 98, 99, 108, 112, 119, 120, 122, 126, 129, 136, 139, 148, 151, 157, 161, 162, 173, 191, 193, 201, 202, 204, 211, 232, 240, 246, 253, 255, 260, 262, 267, 268, 277, 278, 282, 283, 287, 290, 292, 313, 316, 317, 326, 332, 337, 345, 374, 380, 394, 401, 403, 423, 430, 452, 457, 458, 459, 483, 484, 488, 514, 538, 543, 600, 600, 642, 643, 673, 674, 678, 681, 698, 717, 719, 738, 755, 763], "L": [71, 71, 76, 76, 76, 76, 80, 80, 87, 87, 89, 89, 95, 95, 106, 106, 111, 111, 116, 116, 135, 135, 137, 137, 157, 157, 162, 162, 164, 164, 180, 180, 200, 200, 222, 222, 232, 232, 245, 245, 251, 251, 266, 266, 275, 275, 281, 281, 288, 288, 300, 300, 310, 310, 319, 319, 325, 325, 367, 367, 391, 391, 397, 397, 427, 427, 454, 454, 460, 460, 483, 483, 501, 501, 542, 542, 600, 600, 642, 642, 673, 673, 679, 679, 704, 704, 732, 732, 760, 760]}, "dispersion_cm-1": {"(ζ, 0, 0)": {"ζ = 0": [0, 0, 0, 56, 56, 57, 57, 58, 58, 77, 82, 92, 94, 98, 99, 102, 106, 108, 108, 108, 110, 110, 119, 119, 124, 124, 124, 135, 142, 144, 168, 172, 172, 190, 202, 205, 209, 209, 231, 234, 234, 235, 243, 278, 278, 282, 290, 293, 295, 300, 308, 308, 312, 321, 321, 329, 329, 343, 345, 375, 388, 388, 392, 397, 421, 421, 423, 423, 431, 441, 487, 487, 488, 513, 519, 585, 613, 613, 641, 641, 642, 642, 671, 672, 672, 717, 730, 753, 763, 768], "ζ = 1/4*": [43, 49, 66, 70, 74, 75, 79, 80, 82, 85, 88, 98, 99, 101, 101, 101, 106, 106, 109, 111, 117, 121, 128, 130, 131, 134, 147, 148, 149, 165, 165, 182, 189, 199, 201, 203, 220, 223, 236, 242, 244, 248, 258, 269, 271, 280, 285, 290, 294, 295, 298, 302, 310, 319, 323, 332, 332, 337, 343, 368, 376, 391, 396, 401, 421, 428, 435, 440, 447, 450, 485, 486, 505, 514, 528, 545, 608, 608, 641, 643, 657, 661, 672, 673, 697, 713, 729, 740, 759, 766], "ζ = 1/2": [65, 72, 76, 77, 78, 79, 79, 80, 87, 87, 89, 89, 96, 98, 99, 108, 112, 119, 120, 122, 126, 129, 136, 139, 148, 151, 157, 161, 162, 173, 191, 193, 201, 202, 204, 211, 232, 240, 246, 253, 255, 260, 262, 267, 268, 277, 278, 282, 283, 287, 290, 292, 313, 316, 317, 326, 332, 337, 345, 374, 380, 394, 401, 403, 423, 430, 452, 457, 458, 459, 483, 484, 488, 514, 538, 543, 600, 600, 642, 643, 673, 674, 678, 681, 698, 717, 719, 738, 755, 763]}, "(ζ, ζ, 0)": {"ζ = 0": [0, 0, 0, 56, 56, 57, 57, 58, 58, 77, 82, 92, 94, 98, 99, 102, 106, 108, 108, 108, 110, 110, 119, 119, 124, 124, 124, 135, 142, 144, 168, 172, 172, 190, 202, 205, 209, 209, 231, 234, 234, 235, 243, 278, 278, 282, 290, 293, 295, 300, 308, 308, 312, 321, 321, 329, 329, 343, 345, 375, 388, 388, 392, 397, 421, 421, 423, 423, 431, 441, 487, 487, 488, 513, 519, 585, 613, 613, 641, 641, 642, 642, 671, 672, 672, 717, 730, 753, 763, 768], "ζ = 1/3*": [70, 70, 76, 78, 78, 83, 84, 84, 84, 88, 94, 94, 101, 101, 104, 105, 118, 118, 126, 126, 136, 140, 147, 147, 152, 152, 155, 161, 161, 165, 190, 195, 195, 199, 208, 208, 243, 248, 248, 248, 251, 251, 267, 267, 268, 281, 281, 283, 287, 287, 302, 302, 308, 312, 318, 323, 329, 329, 358, 358, 380, 380, 417, 417, 430, 431, 448, 453, 460, 460, 480, 482, 495, 495, 544, 544, 598, 598, 658, 658, 659, 659, 677, 680, 711, 711, 731, 731, 754, 760], "ζ = 1/2": [65, 72, 76, 77, 78, 79, 79, 80, 87, 87, 89, 89, 96, 98, 99, 108, 112, 119, 120, 122, 126, 129, 136, 139, 148, 151, 157, 161, 162, 173, 191, 193, 201, 202, 204, 211, 232, 240, 246, 253, 255, 260, 262, 267, 268, 277, 278, 282, 283, 287, 290, 292, 313, 316, 317, 326, 332, 337, 345, 374, 380, 394, 401, 403, 423, 430, 452, 457, 458, 459, 483, 484, 488, 514, 538, 543, 600, 600, 642, 643, 673, 674, 678, 681, 698, 717, 719, 738, 755, 763]}, "(0, 0, ζ)": {"ζ = 0": [0, 0, 0, 56, 56, 57, 57, 58, 58, 77, 82, 92, 94, 98, 102, 106, 106, 108, 108, 110, 110, 119, 119, 124, 124, 124, 124, 135, 137, 142, 144, 172, 172, 190, 202, 202, 209, 209, 231, 234, 234, 235, 243, 278, 278, 282, 290, 290, 300, 300, 308, 308, 312, 321, 321, 329, 329, 343, 375, 388, 388, 392, 392, 397, 420, 421, 421, 423, 423, 431, 487, 487, 488, 488, 585, 585, 613, 613, 641, 641, 642, 642, 671, 671, 672, 672, 747, 753, 763, 768], "ζ = 1/4*": [15, 15, 35, 46, 46, 60, 60, 63, 63, 83, 84, 90, 90, 95, 101, 106, 106, 109, 109, 109, 109, 116, 116, 118, 124, 124, 125, 125, 137, 142, 158, 176, 176, 186, 194, 194, 217, 217, 232, 232, 236, 238, 242, 273, 279, 279, 288, 288, 301, 301, 306, 306, 319, 323, 323, 329, 329, 340, 379, 388, 388, 392, 392, 393, 422, 422, 422, 423, 423, 430, 487, 487, 488, 488, 585, 585, 613, 613, 641, 641, 642, 642, 671, 671, 672, 672, 748, 752, 764, 767], "ζ = 1/2": [31, 31, 31, 31, 63, 63, 63, 63, 66, 66, 87, 87, 98, 98, 98, 98, 107, 107, 107, 107, 112, 112, 112, 112, 125, 125, 125, 125, 139, 139, 174, 174, 184, 184, 184, 184, 226, 226, 226, 226, 240, 240, 255, 255, 283, 283, 283, 283, 303, 303, 303, 303, 327, 327, 327, 327, 330, 330, 386, 386, 390, 390, 390, 390, 422, 422, 422, 422, 427, 427, 487, 487, 487, 487, 585, 585, 613, 613, 641, 641, 641, 641, 672, 672, 672, 672, 750, 750, 766, 766]}}, "density_of_states": {"bin_width_cm-1": 40, "percent_of_modes": [0, 7, 15, 9, 6, 5, 8, 9, 5, 4, 4, 4, 4, 2, 1, 2, 7, 2, 3, 1]}, "mean_frequency_cm-1": 313, "mean_frequency_by_element_cm-1": {"Ba": 99, "Mg": 300, "Sb": 244, "O": 401}, "debye_temperature_of_the_mean_frequency_K": 600, "widest_gap_cm-1": 28, "branch_groups": [{"branches": 70, "range_cm-1": [0, 464], "kinetic_energy_percent": {"O": 51, "Ba": 26, "Sb": 15}}, {"branches": 6, "range_cm-1": [480, 585], "kinetic_energy_percent": {"O": 91}}, {"branches": 2, "range_cm-1": [598, 613], "kinetic_energy_percent": {"O": 98}}, {"branches": 12, "range_cm-1": [641, 768], "kinetic_energy_percent": {"O": 93}}], "zero_point_energy_meV_per_atom": 58.2, "vibrational_free_energy_meV_per_atom": {"50 K": 58, "100 K": 56, "200 K": 43, "298 K": 23, "600 K": -77, "1000 K": -266}, "vibrational_entropy_J_per_K_mol_atoms": {"50 K": 2.1, "100 K": 7.0, "200 K": 16.2, "298 K": 23.6, "600 K": 38.9, "1000 K": 51.2}, "isochoric_heat_capacity_J_per_K_mol_atoms": {"50 K": 4.5, "100 K": 9.9, "200 K": 16.7, "298 K": 20.0, "600 K": 23.4, "1000 K": 24.4}, "isochoric_specific_heat_at_298_K_J_per_g_K": 0.365, "mean_on_site_force_constant_N_per_m": {"Ba": 94, "Mg": 136, "Sb": 624, "O": 188}, "rms_displacement_along_one_axis_at_298_K_Å": {"Ba": 0.085, "Mg": 0.074, "Sb": 0.059, "O": 0.093}, "rms_displacement_along_one_axis_at_0_K_Å": {"Ba": 0.037, "Mg": 0.05, "Sb": 0.029, "O": 0.06}, "rms_displacement_by_axis_at_298_K_Å": {"Ba": {"c": 0.091, "perpendicular to c": 0.081}, "Mg": {"c": 0.074, "perpendicular to c": 0.075}, "Sb": {"c": 0.057, "perpendicular to c": 0.061}, "O": {"c": 0.093, "perpendicular to c": 0.094}}}, "ground_state": {"method": "r²SCAN", "program": "dft", "energy_above_hull_meV_per_atom": 0, "magnetic_order": "none"}, "notes_on_the_results": {"notes": ["The optical frequencies at Γ are without the shift of the longitudinal modes, which takes none above the highest.", "The zone's boundary is listed only where a wave doubles the cell. The softest mode there has 52% of its kinetic energy on Ba, 27% on Sb and 18% on O, and moves the atoms mostly perpendicular to c."]}, "run_times": {"this_property": ["r²SCAN single point (30 atoms, 32 k-points): 39 s on 4 vCPUs (Intel Xeon).", "r²SCAN single point, 49 runs: from 13 s (30 atoms, 32 k-points) to 37 s (60 atoms, 16 k-points) on 16 vCPUs (AMD EPYC), summing to 19 min.", "r²SCAN DFPT permittivity and Born charges with their ground state (30 atoms, 32 k-points, further k-points of its own for the field's response): 28 s on 16 vCPUs (AMD EPYC).", "phonopy, phonon spectrum and thermal properties from given force constants (30 atoms): 6 s on 4 vCPUs (AMD EPYC).", "phonopy, phonon density of states from given force constants (30 atoms): 3 s on 4 vCPUs (AMD EPYC).", "phonopy, phonon dispersion from given force constants (30 atoms): 2 s on 4 vCPUs (AMD EPYC).", "Together these used 5.3 vCPU-hours."]}}